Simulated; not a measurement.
{"formula": "SrNiF4", "space_group": "Cmc2_1", "property": "electronic permittivity and Born charges", "method": {"name": "HSE06 perturbation theory, with the ions held, on the structure from r²SCAN+U (U = 2.4 eV on Ni), in its magnetic order and averaged over that order's domains", "program": "dft", "known_error": "In our tests of HSE06 on 15 magnetic insulators, beside four in which it gave no value or didn't finish, the electronic permittivity was typically 6% from the measured one, and no crystal's mean error was much over 10%, except in two compounds of Eu, whose values were 20 and 51% too high."}, "notes": ["The indices and the reflectance, at normal incidence, hold well below the gap and above the vibrations, and the polarisability is by Clausius and Mossotti's relation. A single permittivity is a mean over directions, and the single index and the reflectance follow from the mean electronic permittivity. The principal indices are listed lowest first, and the birefringence is their spread.", "Tensors have x along a and y in the plane of a and b, and a Born tensor is that of the atom at its site's listed position, with a row for each direction of the field. An element's sites are numbered in the structure's order.", "The structure's stability wasn't tested in HSE06.", "The remaining notes are on the crystal's structure and ground state.", "In our tests on five chlorides and bromides, the gap in r²SCAN with a U was up to 1.5 eV too narrow. We have tested no fluoride, whose gap may be several eV too narrow.", "r²SCAN+U can choose the wrong magnetic order, or give one to a crystal that really has none."], "structure": {"cell": {"a": 4, "b": 14.393, "c": 5.588}, "sites": [["Sr", "4a", 0, 0.1558, 0], ["Ni", "4a", 0, 0.4129, 0.0545], ["F", "4a", 0, 0.0863, 0.5695], ["F", "4a", 0, 0.2962, 0.2499], ["F", "4a", 0, 0.3364, 0.7624], ["F", "4a", 0, 0.4656, 0.3906]], "relaxed_in": "r²SCAN+U (U = 2.4 eV on Ni)", "starting_structure": "a calculated one from the Materials Project"}, "values": {"electronic_permittivity": 2.28, "refractive_index": 1.51, "principal_refractive_indices": [1.489, 1.511, 1.527], "birefringence": 0.038, "reflectance_below_the_gap": 0.041, "electronic_polarisability_Å3_per_formula_unit": 5.74, "electronic_permittivity_tensor": [[2.33, 0, 0], [0, 2.22, 0], [0, 0, 2.28]], "born_charges_e": [{"site": "Sr", "mean": 2.48, "tensor": [[2.64, 0, 0], [0, 2.3, 0.19], [0, 0.16, 2.49]]}, {"site": "Ni", "mean": 2.09, "tensor": [[2.12, 0, 0], [0, 2.02, -0.01], [0, -0.06, 2.12]]}, {"site": "F1", "mean": -1.13, "tensor": [[-1.74, 0, 0], [0, -0.73, -0.08], [0, -0.08, -0.91]]}, {"site": "F2", "mean": -1.17, "tensor": [[-1.05, 0, 0], [0, -1.34, -0.02], [0, -0.02, -1.12]]}, {"site": "F3", "mean": -1.15, "tensor": [[-1.11, 0, 0], [0, -0.99, -0.17], [0, -0.17, -1.35]]}, {"site": "F4", "mean": -1.11, "tensor": [[-0.85, 0, 0], [0, -1.26, -0.33], [0, -0.35, -1.22]]}]}, "ground_state": {"method": "r²SCAN+U", "program": "dft", "energy_above_hull_meV_per_atom": 14, "magnetic_order": "antiferromagnetic"}, "run_times": {"this_property": ["HSE06 single point (24 atoms, 8 k-points, spin-polarised): 49 s on 16 vCPUs (Intel Xeon).", "HSE06 DFPT permittivity and Born charges with their ground state (24 atoms, 8 k-points, further k-points of its own for the field's response, spin-polarised): 8.8 min on 16 vCPUs (Intel Xeon).", "Together these used 2.6 vCPU-hours."]}}